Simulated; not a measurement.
{"formula": "ZnNi9O10", "space_group": "P-1", "property": "lattice thermal conductivity", "of": {"temperature_K": 600}, "method": {"name": "the phonons' Boltzmann equation with three-phonon, four-phonon and isotope scattering but none by spins, and wave-like tunnelling between branches, on forces from r²SCAN+U", "program": "The DFT code, phono3py 4.13 and FourPhonon 1.3, with our own scripts for the force constants", "known_error": "In our test of r²SCAN near 300 K on 7 crystals with such strongly damped phonons, it was typically a factor of 1.4 from the measured value, and mostly too low. None of those was a metal or a magnet, or held hydrogen."}, "notes": ["The crystal is taken as perfectly ordered, and any mixing of its elements on one kind of site, as in a solid solution, would usually lower the conductivity, and greatly if their masses differ widely.", "The conductivity is a mean over directions, for the perfect lattice as it is at 0 K, whether or not that survives to this temperature.", "The force constants were fitted to the forces in 142 randomly displaced supercells, with Born charges found by perturbation theory with PBEsol+U, on the crystal as relaxed in that, with a U of 6.2 eV on Ni.", "The forces are those of the ferrimagnetic state that was calculated, at 0 K. Heat that the spins carry is left out, and so is their scattering of phonons. That scattering would lower the lattice's part, above all where the spins are disordered. In our test at 300 K, MnF₂, MnO and MnTe, and NiO and Fe₂O₃ with a U, came out at 0.7 to 1.4 times their measured conductivities, but Cr₂O₃ at 3.4 times.", "The strongest bonds set the cubic forces' share, which says little of a loosely held atom.", "The carriers' medians are weighted by the heat that each mode carries, and that of the free path needn't be the product of the other two. These medians follow whichever modes still carry the heat, so more scattering can raise them.", "Branches are counted from the lowest at each wavevector.", "The phonons' mesh has 343 wavevectors, and a listed mode's share of the heat is that of all its equivalent wavevectors together. The modes nearest Γ also stand for the longer waves that the mesh misses, so their shares, and those of the lowest frequencies, depend on the mesh.", "Tunnelling between branches is in the conductivity, and is left out of the shares of the heat and of the medians.", "This cell is nearly made up of copies of a smaller one, whose branches it folds together, so tunnelling's share isn't settled. In our test, on structures that a learned potential relaxed and with its forces, practically pure MgO, Si and AlN in cells of 16 to 64 atoms got 11 to 25% less conductivity than in their own cells, and up to 22% of it counted as tunnelling, against under 1%.", "An element's sites are numbered in the order in which the structure lists them.", "The heat capacity and the diffusivity too are the vibrations' alone.", "Wavevectors q are in the reciprocal axes of the conventional cell.", "The remaining notes are on the crystal's structure and ground state.", "In our tests on oxides of divalent Mn or Ni, the gap in r²SCAN with a U was mostly too narrow, by up to 1.8 eV.", "r²SCAN+U can choose the wrong magnetic order, or give one to a crystal that really has none."], "caution": "Some of these results are doubtful; see the notes after them.", "values": {"conductivity_W_per_m_K": 9.6, "conductivity_by_axis_W_per_m_K": {"a": 9.7, "b": 10, "c": 9.2}, "isotopically_pure_conductivity_W_per_m_K": 9.7, "conductivity_in_100_nm_grains_W_per_m_K": 6.8, "conductivity_by_axis_within_one_100_nm_grain_W_per_m_K": {"a": 6.9, "b": 6.8, "c": 6.6}, "frequency_below_which_heat_is_carried_in_100_nm_grains_cm-1": {"50%": 113, "90%": 281}, "percent_of_heat_by_the_lowest_three_branches_in_100_nm_grains": 65, "lattice_thermal_diffusivity_mm2_per_s": 2.3, "isochoric_heat_capacity_MJ_per_m3_K": 4.26, "heat_carriers": {"median_free_path_nm": 35, "median_speed_km_per_s": 3.6, "median_lifetime_ps": 8.4, "percent_of_heat_capacity_that_carries_half_the_heat": 0.66}, "frequency_below_which_heat_is_carried_cm-1": {"50%": 84, "90%": 252}, "percent_of_heat_by_frequency_cm-1": {"0 to 50": 17, "50 to 100": 41, "100 to 150": 19, "150 to 200": 5, "200 to 250": 7, "250 to 300": 5, "over 300": 5}, "percent_of_heat_by_branch": {"1": 41, "2": 14, "3": 22, "4": 2, "5": 1, "6": 1, "7 to 60": 21}, "modes_that_carry_the_most_heat": [{"branch": 3, "at": "q = (0, 1/7, −1/7)", "equivalent_wavevectors": 2, "frequency_cm-1": 68, "speed_km_per_s": 6.8, "lifetime_ps": 36, "percent_of_heat": 4.4}, {"branch": 1, "at": "q = (1/7, −1/7, 0)", "equivalent_wavevectors": 2, "frequency_cm-1": 40, "speed_km_per_s": 3.7, "lifetime_ps": 79, "percent_of_heat": 3.2}, {"branch": 1, "at": "q = (0, 1/7, 0)", "equivalent_wavevectors": 2, "frequency_cm-1": 32, "speed_km_per_s": 3.7, "lifetime_ps": 84, "percent_of_heat": 3.2}, {"branch": 3, "at": "q = (1/7, 0, 0)", "equivalent_wavevectors": 2, "frequency_cm-1": 70, "speed_km_per_s": 6.9, "lifetime_ps": 15, "percent_of_heat": 2.3}, {"branch": 1, "at": "q = (1/7, −1/7, 1/7)", "equivalent_wavevectors": 2, "frequency_cm-1": 47, "speed_km_per_s": 3.6, "lifetime_ps": 63, "percent_of_heat": 2.0}, {"branch": 3, "at": "q = (0, 0, 1/7)", "equivalent_wavevectors": 2, "frequency_cm-1": 54, "speed_km_per_s": 7.1, "lifetime_ps": 14, "percent_of_heat": 1.7}, {"branch": 1, "at": "q = (0, 1/7, 1/7)", "equivalent_wavevectors": 2, "frequency_cm-1": 48, "speed_km_per_s": 3.7, "lifetime_ps": 59, "percent_of_heat": 1.7}, {"branch": 1, "at": "q = (1/7, 1/7, −1/7)", "equivalent_wavevectors": 2, "frequency_cm-1": 55, "speed_km_per_s": 3.6, "lifetime_ps": 52, "percent_of_heat": 1.5}], "heat_capacity_weighted_anharmonic_linewidth_percent_of_frequency": 4.2, "cubic_forces_at_classical_thermal_displacements_percent_of_harmonic": 24, "four_phonon_percent_of_heat_carrying_phonons_scattering": 12, "tunnelling_percent_of_conductivity": null}, "structure": {"cell": {"a": 5.137, "b": 5.924, "c": 6.625, "alpha": 102.82, "beta": 97.42, "gamma": 106.81}, "sites": [["Zn", "1a", 0, 0, 0], ["Ni", "1c", 0, 0.5, 0], ["Ni", "2i", 0.2002, 0.4004, 0.4005], ["Ni", "2i", 0.2008, 0.8998, 0.3998], ["Ni", "2i", 0.3988, 0.3, 0.7992], ["Ni", "2i", 0.3998, 0.7996, 0.7998], ["O", "2i", 0.0995, 0.4504, 0.7002], ["O", "2i", 0.1006, 0.9493, 0.6976], ["O", "2i", 0.3017, 0.3524, 0.101], ["O", "2i", 0.3025, 0.849, 0.1009], ["O", "2i", 0.5002, 0.7497, 0.5009]], "relaxed_in": "r²SCAN+U (U = 2.4 eV on Ni)", "starting_structure": "a calculated one from the Materials Project"}, "ground_state": {"method": "r²SCAN+U", "program": "dft", "energy_above_hull_meV_per_atom": 13, "magnetic_order": "ferrimagnetic"}, "notes_on_the_results": {"notes": ["The conductivity would be 13% higher without four-phonon scattering, and unchanged in the relaxation-time approximation.", "Our own correction for the longest sound waves, which phono3py's mesh samples poorly, gives 13% of the conductivity.", "The grains' walls are taken to scatter every phonon. The conductivity in grains includes 1.1 W/(m K) of tunnelling, which was calculated again with the walls' scattering added to the modes' widths. The values by axis within one grain include tunnelling.", "Tunnelling isn't calculated again for the mean values without four-phonon scattering and with one isotope of each element, but is held at 1.1 W/(m K).", "By the fitted force constants, the lowest optical mode at Γ is 154 cm⁻¹, moving the atoms mostly along b, with 54% of its kinetic energy on Zn and 39% on Ni (15% on Ni3 and 12% on Ni2); and the lowest mode of the waves that double the cell, at q = (0, 0, 1/2), is 95 cm⁻¹, moving the atoms mostly along b, with 59% of its kinetic energy on Ni (19% on Ni4 and 18% on Ni5), 24% on Zn and 17% on O. A mode can be low because its atoms are heavy, so these shares needn't show which atom is held most loosely.", "At 600 K its phonons are strongly damped. Heat then also shifts their frequencies, which is left out, and can change the value by a third or more.", "A separate calculation of its harmonic spectrum, by frozen waves, found no imaginary mode at its own wavevectors."]}, "run_times": {"this_property": ["Drawing of randomly displaced supercells: 3 s on 4 vCPUs (AMD EPYC).", "r²SCAN+U single point, 146 runs (spin-polarised): from 11 s (60 atoms, 4 k-points) to 72 s (100 atoms, 6 k-points) on 16 vCPUs, summing to 75 min.", "PBEsol+U single point (20 atoms, 60 k-points, spin-polarised): 21 s on 4 vCPUs (AMD EPYC).", "PBEsol+U single point (20 atoms, 240 k-points, spin-polarised): 23 s on 16 vCPUs (AMD EPYC).", "PBEsol+U relaxation (20 atoms, 60 k-points, spin-polarised, 5 steps): 12 s on 16 vCPUs (AMD EPYC).", "PBEsol+U single point with band energies, 2 runs (20 atoms, 240 k-points, spin-polarised): 24 s (bands at 14 k-points) and 34 s (bands at 204 k-points) on 16 vCPUs (AMD EPYC).", "PBEsol+U DFPT permittivity and Born charges with their ground state (20 atoms, 80 k-points, further k-points of its own for the field's response, spin-polarised): 1.7 min on 16 vCPUs (AMD EPYC).", "phono3py and FourPhonon, phonon Boltzmann transport with three-phonon scattering and randomly sampled four-phonon processes, after a fit of force constants to given forces (20 atoms, 343 three-phonon q-points): 18 min on 16 vCPUs (AMD EPYC).", "Together these used 26 vCPU-hours."]}}